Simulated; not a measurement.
{"series": "Ni(acac)* (acac is acetylacetonate, C5H7O2), on the clean faces of conductors", "what_changes": "the face", "about": "These values are gathered from the members' own records, and the series may have further members that aren't given here. A pair of members is compared in the methods that have both. The methods disagree on it if two put it in opposite orders, each by more than any stated margin, and it's otherwise too close to tell if one is within that margin. Signs are counted likewise. A percentage is null where the mean size is within the margin. Agreement between methods doesn't show that they're right.", "quantities": [{"quantity": "the energy of Ni(solid) + 5 CH4(g) + 2 H2O(g) → Ni(acac)* + 8.5 H2(g), in eV", "methods_and_checks": ["Plane-wave PAW DFT. rev-vdW-DF2 made the structures and vibrations, from starts that learned potentials proposed, and r²SCAN+rVV10, optB88-vdW and RPBE are single points on those structures. optB88-vdW is close kin to rev-vdW-DF2, so their agreement shows little, and RPBE has no dispersion, so it binds large fragments too weakly. A star marks what is adsorbed. Each fragment is alone in its cell on a clean face, where a film that grows is crowded and rough. Energies are electronic, with no zero-point energy unless they say so. Against 9 binding energies of H, O and small molecules on Ru, Rh and Ir, derived from measurements, the mean absolute error was 0.33 eV (29% of the mean size) in rev-vdW-DF2, 0.49 (43%) in r²SCAN+rVV10, 0.33 (29%) in optB88-vdW and 0.29 (25%) in RPBE. In rev-vdW-DF2, all of them were too strong. RPBE's error is mostly that of NH₃ and two alkanes, which it binds too weakly or not at all. In rev-vdW-DF2, 7 differences between them of over 0.2 eV (0.61 on average) were 25% off, and 100% had the right sign. So rev-vdW-DF2 missed our pass mark (0.2 eV and 25%, with differences under 50% off and 85% right in sign). Trends between faces are barely tested. No measured case had a halogen, a precursor or a large ligand, or was on Mo or a compound. In all 26 whole reactions that were checked against tabulated enthalpies (of metal halides, carbonyls and RuO₄), all four methods put the way from the gaseous precursor to the film too far uphill, by a mean 1.6 to 1.9 eV a molecule (47% to 57% of the mean size). Their spread doesn't show this error, and how it's shared among the steps is unknown."], "members": [{"member": "Ni(111)", "rev-vdW-DF2": 5.05, "r²SCAN+rVV10": 5.33, "optB88-vdW": 4.74, "RPBE": 6.61}, {"member": "NiAl(100)", "rev-vdW-DF2": 1.93, "r²SCAN+rVV10": 2.53, "optB88-vdW": 1.61, "RPBE": 4.06}, {"member": "NiAl(110)", "rev-vdW-DF2": 4.71, "r²SCAN+rVV10": 5.19, "optB88-vdW": 4.41, "RPBE": 6.22}, {"member": "NiSi(010)", "rev-vdW-DF2": 3.43, "r²SCAN+rVV10": 3.78, "optB88-vdW": 3.34, "RPBE": 5.77}, {"member": "NiSi(111)", "rev-vdW-DF2": 2.93, "r²SCAN+rVV10": 3.33, "optB88-vdW": 2.8, "RPBE": 5.03}, {"member": "NiSi₂(111)", "rev-vdW-DF2": 3.59, "r²SCAN+rVV10": 4.14, "optB88-vdW": 3.39, "RPBE": 5.5}, {"member": "Ni₂Al₃(10-11)", "rev-vdW-DF2": 2.08, "r²SCAN+rVV10": 2.69, "optB88-vdW": 1.77, "RPBE": 4.08}], "agreement": {"margin": 0.05, "all methods but RPBE": {"on_each_member's_sign": {"agree": 7, "disagree": 0}, "on_each_pair's_order": {"agree": 20, "disagree": 0, "too_close_to_tell": 1}}, "all methods": {"on_each_member's_sign": {"agree": 7, "disagree": 0}, "on_each_pair's_order": {"agree": 19, "disagree": 1, "too_close_to_tell": 1}}, "r²SCAN+rVV10 against rev-vdW-DF2": {"on_each_member's_sign": {"agree": 7, "disagree": 0}, "on_each_pair's_order": {"agree": 21, "disagree": 0}, "mean_difference": 0.467, "mean_absolute_difference_as_percent_of_the_mean_size": 13.8, "mean_absolute_difference_in_changes_between_members_as_percent_of_their_mean_size": 10.7}, "optB88-vdW against rev-vdW-DF2": {"on_each_member's_sign": {"agree": 7, "disagree": 0}, "on_each_pair's_order": {"agree": 20, "disagree": 0, "too_close_to_tell": 1}, "mean_difference": -0.237, "mean_absolute_difference_as_percent_of_the_mean_size": 7.0, "mean_absolute_difference_in_changes_between_members_as_percent_of_their_mean_size": 7.6}, "RPBE against rev-vdW-DF2": {"on_each_member's_sign": {"agree": 7, "disagree": 0}, "on_each_pair's_order": {"agree": 19, "disagree": 1, "too_close_to_tell": 1}, "mean_difference": 1.94, "mean_absolute_difference_as_percent_of_the_mean_size": 57.1, "mean_absolute_difference_in_changes_between_members_as_percent_of_their_mean_size": 25.0}}}]}